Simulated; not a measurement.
{"formula": "HfCoSb", "space_group": "F-43m", "property": "the elastic constants, and the bulk, shear and Young's moduli", "method": {"name": "small strains, starting from the crystal as relaxed in rVV10", "program": "VASP 6.6.1", "run_in": "rVV10", "as_run": ["VASP strained the relaxed crystal, in rVV10."], "in_general": "The cell is strained slightly along each independent direction, its atoms are relaxed, and the elastic constants are read from the stresses, in the ground state's own method and magnetic order. The moduli are Hill's means for a dense polycrystal at 0 K. They say how a perfect crystal gives at first, and nothing of when it yields or breaks. Our DFT code, VASP or ABINIT gives the forces and stresses, and our own scripts fit the constants to them. Outside our DFT code they also relax the atoms, and they correct VASP's stress for its cutoff."}, "notes": ["VASP strained the relaxed crystal, in rVV10."], "structure": {"cell": {"a": 6.11}, "sites": [["Hf", "4a", 0, 0, 0], ["Co", "4c", 0.25, 0.25, 0.25], ["Sb", "4b", 0.5, 0.5, 0.5]], "relaxed_in": "rVV10", "starting_structure": "a calculated one from the Open Quantum Materials Database"}, "values": {"bulk_modulus_in_GPa": 137, "shear_modulus_in_GPa": 78, "Young's_modulus_in_GPa": 197}, "notes_on_the_results": {"notes": ["Elastic constants in GPa (atoms relaxed under strains of about 1%): C₁₁ = 260, C₁₂ = 74.7, C₄₄ = 69.9.", "A polycrystal, by Hill's mean: bulk modulus 137 GPa, shear modulus 78.3 GPa, Young's modulus 197 GPa, Poisson's ratio 0.26."]}, "run_times": {"this_calculation": ["The learned potential PET-OMat, finite-difference Hessian to precondition DFT's relaxation, 2 runs (3 atoms): 10 to 11 s each on 4 vCPUs (AMD EPYC).", "VASP, rVV10 relaxation in a fixed cell for the elastic constants, 2 runs (3 atoms, 7×7×7 k-mesh, 3 steps): 61 to 98 s each on 16 vCPUs (AMD EPYC).", "Together these used 44 vCPU-minutes."]}}